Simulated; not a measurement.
{"formula": "CuMoO4", "space_group": "P-1", "property": "relaxed structure and formation energy", "method": {"name": "r²SCAN", "program": "dft", "known_error": "On oxides and halides in our tests, it missed measured formation enthalpies by 0.07 eV per atom and volumes by 1% on average. Its competing phases and elements may have used one too. Put on one zero, their energies agreed within 0.13 meV per atom in nine of ten, but about one magnetic run in fifty ended in another state."}, "notes": ["The hull is built from a list of measured and predicted phases of these elements, in the same method. Most of those were relaxed by a learned potential and then loosely by DFT, which in a few left the potential's cell as it was.", "In our tests the cohesive energies of 22 transition metals missed by 0.4 eV per atom on average, and a compound carries its elements' errors in proportion.", "A label such as Cu1 counts that element's sites, in the structure's order.", "The formation energy is relative to fcc Cu, bcc Mo and O₂ molecules.", "The relaxed crystal is itself among the listed phases, one from the Materials Project.", "r²SCAN can choose the wrong magnetic order, or give one to a crystal that really has none."], "caution": "Some of these results are doubtful; see the notes after them.", "structure": {"cell": {"a": 6.758, "b": 8.354, "c": 9.966, "alpha": 97.27, "beta": 106.67, "gamma": 100.89}, "sites": [["Cu", "2i", 0.0387, 0.117, 0.2624], ["Cu", "2i", 0.2481, 0.699, 0.9073], ["Cu", "2i", 0.453, 0.2942, 0.5102], ["Mo", "2i", 0.007, 0.727, 0.3949], ["Mo", "2i", 0.3017, 0.4191, 0.1542], ["Mo", "2i", 0.4921, 0.9629, 0.7506], ["O", "2i", -0.0009, 0.091, 0.6789], ["O", "2i", 0.0494, 0.2772, 0.1343], ["O", "2i", 0.0845, 0.444, 0.7418], ["O", "2i", 0.1563, 0.2892, 0.4911], ["O", "2i", 0.2459, 0.8559, 0.7779], ["O", "2i", 0.2452, 0.5667, 0.0503], ["O", "2i", 0.2745, 0.7359, 0.4997], ["O", "2i", 0.3425, 0.162, 0.3162], ["O", "2i", 0.3426, 0.9265, 0.0869], ["O", "2i", 0.4346, 0.1052, 0.6448], ["O", "2i", 0.4325, 0.5203, 0.3327], ["O", "2i", 0.4669, 0.3095, 0.0911]], "relaxed_in": "r²SCAN", "before_relaxation": {"source": "a calculated one from the Materials Project", "space_group": "P-1", "cell": {"a": 6.811, "b": 8.569, "c": 9.91, "alpha": 96.31, "beta": 106.86, "gamma": 100.93}, "sites": [["Cu", "2i", 0.0329, 0.1071, 0.2582], ["Cu", "2i", 0.2517, 0.6992, 0.9112], ["Cu", "2i", 0.453, 0.3001, 0.5128], ["Mo", "2i", 0.0023, 0.7208, 0.3907], ["Mo", "2i", 0.3045, 0.4116, 0.1571], ["Mo", "2i", 0.4949, 0.9722, 0.7506], ["O", "2i", 0.0111, 0.1014, 0.6908], ["O", "2i", 0.0455, 0.273, 0.1332], ["O", "2i", 0.0964, 0.449, 0.7454], ["O", "2i", 0.1546, 0.2919, 0.4875], ["O", "2i", 0.2481, 0.8567, 0.7745], ["O", "2i", 0.2536, 0.5692, 0.0614], ["O", "2i", 0.2734, 0.7273, 0.4933], ["O", "2i", 0.3376, 0.1493, 0.3171], ["O", "2i", 0.3434, 0.9194, 0.0833], ["O", "2i", 0.4325, 0.1144, 0.6417], ["O", "2i", 0.4416, 0.4998, 0.3418], ["O", "2i", 0.4611, 0.3029, 0.0829]]}}, "values": {"formation_energy_eV_per_atom": -1.639, "energy_above_hull_meV_per_atom": 10, "cohesive_energy_eV_per_atom": 5.12, "band_gap_eV": 1.21, "gap_is_direct": false, "least_direct_gap_eV": 1.25, "density_g_per_cm3": 4.29, "volume_Å3_per_atom": 14.43, "magnetic_order": "ferrimagnetic", "kind_of_order_is_decided_in_this_method": false, "net_moment_μB_per_formula_unit": 0.33, "dimensions_of_bonding": 3, "is_polar": false, "nearest_neighbours_Å": {"Mo–O": 1.71, "Cu–O": 1.9}, "neighbours": {"Cu1": "5 O (4 at 1.90 to 1.97 and 1 at 2.37 Å)", "Cu2": "6 O (4 at 1.91 to 1.99 and 2 at 2.29 to 2.38 Å) [CuO₆ octahedron, uneven bonds, angles 80 to 101°]", "Cu3": "6 O (4 at 1.92 to 1.96, 1 at 2.21 and 1 at 2.74 Å) [CuO₆ octahedron, uneven bonds, angles 75 to 103°]", "Mo1, Mo2 and Mo3": "4 O at 1.71 to 1.86 Å [MoO₄ tetrahedron, angles 104 to 120°]", "O1, O6, O7 and O12": "1 Mo at 1.74 to 1.79 Å and 1 Cu at 1.90 to 1.94 Å (Mo–O–Cu 144 to 171°)", "O2, O5 and O8": "1 Mo at 1.83 to 1.86 Å and 2 Cu at 1.91 to 1.99 Å", "O3, O9 and O10": "1 Mo at 1.71 to 1.72 Å and 1 Cu at 2.21 to 2.38 Å (Mo–O–Cu 150 to 170°)", "O4": "1 Mo at 1.80 Å and 2 Cu at 1.95 and 2.37 Å", "O11": "1 Mo at 1.76 Å and 2 Cu at 1.92 and 2.74 Å"}, "shortest_distances_of_other_pairs_Å": {"Cu–Cu": 2.98, "Cu–Mo": 3.28, "Mo–Mo": 3.84}, "lowest_mixture_of_other_formulas": [{"formula": "Cu3Mo2O9", "space_group": "P-1", "share_of_atoms": 0.778, "formation_energy_eV_per_atom": -1.522, "structure_is_from": "the Materials Project"}, {"formula": "MoO3", "space_group": "P2_1/c", "share_of_atoms": 0.222, "formation_energy_eV_per_atom": -2.069, "structure_is_from": "the Materials Project"}], "energy_above_that_mixture_meV_per_atom": 4}, "measured": ["Measured: volume 12.68 Å³/atom (diffraction)."], "notes_on_the_results": {"notes": ["DFT reaches this structure both by itself and after a learned potential has taken the relaxation's first steps. No distortion of lower symmetry was looked for, except any that an order of spins or orbitals brings, so the crystal may be unstable against one.", "The crystal lies 10 meV per atom above another structure of this formula, a measured one (COD 1535336) in space group P-1 too but with its atoms arranged differently. That structure has a formation energy of −1.650 eV per atom and 11.1 Å³ per atom, and is listed with 12 atoms in its primitive cell. On its own mesh of k-points, that structure's gap is 1.2 eV in r²SCAN (a full calculation may find another magnetic order, and a gap that differs by about 1 eV).", "The MoO₃ in the mixture lies 28 meV per atom below a measured form, which is in space group Pnma (COD 9014987).", "The magnetic order is undecided, since the lowest states are too close to rank with confidence.", "The band gap is indirect, from the zone-boundary point k = (0, 0.5, −0.5) to a point near k = (0.38, 0.19, −0.53). Both edges of the gap belong to the minority spin. The least direct gap within one spin lies at a point near k = (0.32, 0.28, −0.55). Here k is in the reciprocal axes of the conventional cell.", "Without a U, the gap in r²SCAN of a compound with moments on an open d shell can be several times too narrow."]}, "run_times": {"relaxation_and_ground_state": ["The learned potential PET-MAD, first guess at the structure, which DFT may not use (36 atoms): 20 s on 4 vCPUs (AMD EPYC).", "r²SCAN single point, 56 runs: from 10 s (36 atoms, 24 k-points, light settings) to 76 s (72 atoms, 48 k-points, spin-polarised) on 16 vCPUs, summing to 24 min.", "r²SCAN relaxation, 4 runs (spin-polarised): from 22 s (36 atoms, 24 k-points, 5 steps) to 55 s (36 atoms, 45 k-points, 9 steps) on 16 vCPUs (AMD EPYC), summing to 2.8 min.", "r²SCAN single point with band energies, 2 runs (36 atoms, 96 k-points, spin-polarised): 54 s (bands at 38 k-points) and 1.7 min (bands at 96 k-points) on 16 vCPUs (AMD EPYC).", "Together these used 7.9 vCPU-hours."]}}